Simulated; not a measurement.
{"formula": "Ni2Zn2Ga", "space_group": "C2/m", "property": "relaxed structure and formation energy", "method": {"name": "r²SCAN", "program": "dft", "known_error": "On alloys and other crystals with few anions or none in our tests, it missed measured formation enthalpies by 0.05 eV per atom and volumes by 1.5% on average. Its competing phases and elements may have used any of our builds. Put on one zero, their energies agreed within 0.13 meV per atom in nine of ten, but about one magnetic run in fifty ended in another state."}, "notes": ["The hull is built from a list of measured and predicted phases of these elements, in the same method. Most of those were relaxed by a learned potential and then loosely by DFT, which in a few left the potential's cell as it was.", "In our tests the cohesive energies of 22 transition metals missed by 0.4 eV per atom on average, and a compound carries its elements' errors in proportion.", "The states at the Fermi level are averaged over about 0.1 eV.", "The formation energy is relative to ferromagnetic fcc Ni, hcp Zn and α-Ga.", "Our list of phases has no other structure of this formula, so none was compared."], "structure": {"cell": {"a": 7.348, "b": 3.837, "c": 5.262, "beta": 124.58}, "sites": [["Ni", "4i", 0.4033, 0, 0.1923], ["Zn", "4i", 0.1994, 0, 0.6148], ["Ga", "2a", 0, 0, 0]], "relaxed_in": "r²SCAN", "before_relaxation": {"source": "a calculated one from the Alexandria database", "space_group": "C2/m", "cell": {"a": 7.588, "b": 3.829, "c": 5.454, "beta": 126.3}, "sites": [["Ni", "4i", 0.4049, 0, 0.1927], ["Zn", "4i", 0.1979, 0, 0.6133], ["Ga", "2a", 0, 0, 0]]}}, "values": {"formation_energy_eV_per_atom": -0.243, "energy_above_hull_meV_per_atom": 63, "cohesive_energy_eV_per_atom": 3.26, "band_gap_eV": 0.0, "states_at_fermi_level_per_eV_per_atom": 0.28, "unenhanced_sommerfeld_coefficient_mJ_per_K2_per_mol_of_atoms": 0.67, "density_g_per_cm3": 8.64, "volume_Å3_per_atom": 12.21, "magnetic_order": "none", "dimensions_of_bonding": 3, "is_polar": false, "nearest_neighbours_Å": {"Ni–Ga": 2.45, "Zn–Zn": 2.46}, "neighbours": {"Ni": "3 Ga (2 at 2.45 and 1 at 2.53 Å), 6 Zn at 2.48 to 2.80 Å and 3 Ni (1 at 2.70 and 2 at 2.77 Å)", "Zn": "3 Zn (1 at 2.46 and 2 at 2.59 Å), 6 Ni at 2.48 to 2.80 Å and 3 Ga (1 at 2.69 and 2 at 2.75 Å)", "Ga": "6 Ni (4 at 2.45 and 2 at 2.53 Å) and 6 Zn (2 at 2.69 and 4 at 2.75 Å)"}, "shortest_distances_of_other_pairs_Å": {"Ga–Ga": 3.84}, "lowest_mixture_of_other_formulas": [{"formula": "Ni3ZnGa3", "space_group": "Ia-3d", "share_of_atoms": 0.402, "formation_energy_eV_per_atom": -0.393, "structure_is_from": "the Materials Project"}, {"formula": "Ni6Zn5Ga", "space_group": "P2/m", "share_of_atoms": 0.332, "formation_energy_eV_per_atom": -0.286, "structure_is_from": "Alexandria"}, {"formula": "Ni16Zn53", "space_group": "Cmce", "share_of_atoms": 0.266, "formation_energy_eV_per_atom": -0.201, "structure_is_from": "the Materials Project"}], "energy_above_that_mixture_meV_per_atom": 63}, "notes_on_the_results": {"notes": ["DFT reaches this structure both by itself and after a learned potential has taken the relaxation's first steps. No distortion of lower symmetry was looked for, except any that an order of spins or orbitals brings, so the crystal may be unstable against one.", "No lower state came from starting with parallel spins."]}, "run_times": {"relaxation_and_ground_state": ["The learned potential PET-OMat, first guess at the structure, which DFT may not use (5 atoms): 8 s on 4 vCPUs (Intel Xeon).", "r²SCAN single point, 6 runs (5 atoms): from 8 s (144 k-points, spin-polarised) to 16 s (1,485 k-points) on 4 vCPUs (AMD EPYC), summing to 64 s.", "r²SCAN relaxation, 3 runs (5 atoms): from 8 s (600 k-points, 4 steps) to 15 s (1,485 k-points, 7 steps) on 16 vCPUs (AMD EPYC), summing to 36 s.", "r²SCAN relaxation, 2 runs (5 atoms, 240 k-points, 7 steps): 13 s each on 4 vCPUs (AMD EPYC).", "r²SCAN single point with band energies (5 atoms, 720 k-points, bands at 933 k-points): 9 s on 16 vCPUs (AMD EPYC).", "Together these used 19 vCPU-minutes."]}}